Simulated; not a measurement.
{"material": "YRh₂ on CdS(0001)", "family": "metallic compounds on III–V and II–VI semiconductors", "design": {"semiconductor": "CdS", "face": "(0001)", "contact": "YRh2"}, "name": "YRh₂ on CdS(0001)", "semiconductor": "CdS", "semiconductor_face": "(0001)", "contact": "YRh2", "contact_structure": "relaxed from COD 1537870", "contact_space_group": "Fd-3m", "spin": "none, so any magnetic order is left out", "terminating_element": null, "segregated_element": null, "method": "Periodic cells of alternating semiconductor and contact, each with two interfaces and its own orientation of the contact, which takes the strain. The learned potential PET-MAD chose each cell's endings and arrangement. Our DFT code then relaxed all but the semiconductor's middle in r²SCAN (PAW, 480 eV). A barrier joins r²SCAN's Fermi level to the bulk's HSE06 band edges through the electrostatic potential in that middle, with spin–orbit coupling in the valence edge. It is the named face's, and the interface energy is the mean of that face's and the opposite one's. The interface energy is against the bulk semiconductor and the strained contact, whose strain energy is the learned potential's, at the chemical potentials given, which are in the middle of any range that is left free, and against the pure element for any added atoms. That with no reservoir has each cell at the potentials that favour it least, of those that the two crystals allow. A relaxation has settled once its forces are under 0.12 eV/Å and the next step promises under 0.03 eV, or once they are under 0.35 eV/Å and two steps have gained under 0.03 eV.", "check_against_measurements": {"summary": "This method failed its comparison with measurements on such contacts. Against 47 published barriers of cleanly laid contacts on III–V crystals, nearly all pure metals and two on an antimony-covered face, it was 0.30 eV off (root mean square), and 0.19 eV too low on average. The difference between two contacts on one crystal was 0.22 eV off, which is worse than the 0.17 eV of predicting none, though the difference between two semiconductors under one metal did beat that. These compounds, the ordered alloys and interface energies are unchecked. So these values are this method's, and aren't known to be a real contact's.", "properties": {}}, "notes": ["on this polar face the barrier is rough, as the potential's slope in the semiconductor's middle is followed in a straight line to the face", "every interface is clean and at 0 K; the search lets the outer 3 to 4 Å of each crystal mix, which for a reactive metal can take up most or all of the contact, as that may be only 11 Å thick", "the search is short and can miss the lowest arrangement, and the barriers have no image lowering or band bending", "the k-mesh is shifted to leave out the zone's centre, so states at a band's very edge aren't sampled; a negative barrier means that the Fermi level lies in the band, and its size is rough", "VASP supplied the band edges' small steps from the k-mesh to the true extrema, and the spin–orbit shift", "the search could add or remove outer atoms, so the element that meets the contact needn't be the one that usually ends this face", "the comparison with measurements above has no II–VI crystal; in a separate one, electron barriers on ZnS, ZnTe and CdTe were nearly 0.4 eV too low"], "caution": "Some of these results are doubtful; see the notes after them.", "electron_barrier_eV": -0.79, "hole_barrier_eV": 2.95, "hse06_band_gap_eV": 2.16, "interface_energy_J_per_m2": -0.75, "interface_energy_with_no_reservoir_J_per_m2": 0.43, "values_are": "means over the cells", "cells_without_a_result": 0, "barrier_standard_error_eV": 0.14, "barrier_standard_error_is": "from the 0.14 eV by which such a contact's cells usually scatter", "chemical_potentials_against_the_elements_eV": {"Cd": -0.81, "S": -0.81, "Y": -1.18, "Rh": -0.59}, "cells": [{"contact_face": "(111)", "contact_strains_percent": [4.1, 4.1], "area_angstrom2": 105.4, "formula": "Cd48Rh52S57Y33", "electron_barrier_eV": -0.79, "hole_barrier_eV": 2.95, "interface_energy_J_per_m2": -0.75, "rough_electron_barrier_at_the_opposite_face_eV": 0.2, "depth_of_the_deepest_atom_whose_bonding_differs_from_the_bulks_angstrom": 4.5, "k_mesh": [4, 4, 1], "largest_force_eV_per_angstrom": 0.053, "relaxation_settled": true, "thickest_mixed_layer_angstrom": 1.3, "contact_atoms": 85, "contact_atoms_over_3.6_angstrom_from_the_semiconductors": 60, "structure_from_the_learned_potential": {"lattice_angstrom": [[-2.085, 10.835, 0.0], [-8.341, -7.223, 0.0], [-3.893, 1.095, 39.855]], "species": ["Rh", "Rh", "Rh", "Rh", "Rh", "Rh", "Rh", "Rh", "Rh", "Rh", "Rh", "Rh", "Y", "Y", "Y", "Y", "Rh", "Rh", "Rh", "Y", "Y", "Rh", "Y", "S", "S", "S", "S", "S", "S", "S", "Cd", "Cd", "Y", "Cd", "Cd", "Cd", "Cd", "S", "S", "S", "S", "S", "S", "S", "Cd", "Cd", "Cd", "Cd", "Cd", "Cd", "Cd", "S", "S", "S", "S", "S", "S", "S", "Cd", "Cd", "Cd", "Cd", "Cd", "Cd", "Cd", "S", "S", "S", "S", "S", "S", "S", "Cd", "Cd", "Cd", "Cd", "Cd", "Cd", "Cd", "S", "S", "S", "S", "S", "S", "S", "Cd", "Cd", "Cd", "Cd", "Cd", "Cd", "Cd", "S", "S", "S", "S", "S", "S", "S", "Cd", "Cd", "Cd", "Cd", "Cd", "Cd", "Cd", "Cd", "S", "S", "S", "S", "S", "S", "S", "Cd", "Cd", "Cd", "Cd", "Cd", "Cd", "Y", "Y", "S", "S", "S", "S", "S", "S", "S", "S", "Y", "Y", "Y", "Rh", "Rh", "Rh", "Rh", "Y", "Y", "Y", "Y", "Rh", "Rh", "Rh", "Rh", "Rh", "Rh", "Rh", "Rh", "Rh", "Rh", "Rh", "Rh", "Y", "Y", "Y", "Y", "Rh", "Rh", "Rh", "Rh", "Y", "Y", "Y", "Y", "Rh", "Rh", "Rh", "Rh", "Rh", "Rh", "Rh", "Rh", "Rh", "Rh", "Rh", "Rh", "Y", "Y", "Y", "Y", "Rh", "Rh", "Rh", "Rh", "Y", "Y", "Y", "Y"], "cartesian_positions_angstrom": [[-4.321, 3.354, -16.281], [-1.004, -0.236, -16.292], [-8.906, 2.485, -16.299], [-7.786, -2.846, -16.24], [-3.81, 0.668, -16.269], [-5.184, -3.82, -16.227], [-4.698, 6.106, -16.25], [-7.234, -5.729, -16.237], [-8.361, -0.25, -16.251], [-2.044, 5.198, -16.256], [-3.132, -2.034, -16.254], [-6.316, 1.58, -16.145], [-2.628, 7.865, -14.933], [-5.67, -1.365, -14.664], [-6.811, 4.573, -14.69], [-0.27, 2.692, -14.109], [-9.929, 3.51, -14.063], [-5.61, 7.352, -14.082], [-4.822, 1.86, -13.994], [-3.407, 4.62, -13.929], [-2.465, -0.226, -13.949], [-8.881, -1.59, -14.086], [-7.742, 1.32, -13.685], [-2.742, 2.231, -12.837], [-2.046, 8.808, -12.462], [-7.114, -1.274, -12.432], [-8.168, 4.066, -12.49], [-3.766, -1.879, -12.242], [-5.394, 5.614, -12.354], [-8.13, -4.329, -11.492], [-5.013, 0.397, -11.558], [-5.899, 3.026, -11.543], [-5.586, -3.82, -11.583], [-3.822, 7.319, -11.251], [-2.066, 4.027, -11.023], [-9.377, -0.717, -11.335], [-8.376, -6.828, -11.226], [-4.27, 0.041, -9.073], [-6.262, 3.582, -9.029], [-8.366, -0.012, -9.038], [-4.134, 7.29, -8.791], [-2.114, 3.572, -8.582], [-6.052, -3.591, -8.907], [-0.036, 0.002, -8.788], [-2.222, -1.105, -8.041], [-6.282, -1.172, -8.061], [-8.201, -4.759, -8.064], [-8.332, 2.365, -8.072], [-4.274, 2.351, -8.017], [-6.149, 5.928, -8.014], [-2.033, 6.058, -7.99], [-8.341, -4.816, -5.5], [-2.085, 6.019, -5.5], [-6.256, -1.204, -5.5], [-8.341, 2.408, -5.5], [-2.085, -1.204, -5.5], [-4.17, 2.408, -5.5], [-6.256, 6.019, -5.5], [-6.256, -3.612, -4.666], [-8.341, 0.0, -4.666], [-4.17, 0.0, -4.666], [-6.256, 3.612, -4.666], [0.0, 0.0, -4.666], [-2.085, 3.612, -4.666], [-4.17, 7.223, -4.666], [-6.256, -3.612, -2.112], [-8.341, 0.0, -2.112], [-4.17, 0.0, -2.112], [-6.256, 3.612, -2.112], [0.0, 0.0, -2.112], [-2.085, 3.612, -2.112], [-4.17, 7.223, -2.112], [-8.341, -4.816, -1.277], [-2.085, 6.019, -1.277], [-6.256, -1.204, -1.277], [-8.341, 2.408, -1.277], [-2.085, -1.204, -1.277], [-4.17, 2.408, -1.277], [-6.256, 6.019, -1.277], [-8.341, -4.816, 1.277], [-2.085, 6.019, 1.277], [-6.256, -1.204, 1.277], [-8.341, 2.408, 1.277], [-2.085, -1.204, 1.277], [-4.17, 2.408, 1.277], [-6.256, 6.019, 1.277], [-6.256, -3.612, 2.112], [-8.341, 0.0, 2.112], [-4.17, 0.0, 2.112], [-6.256, 3.612, 2.112], [0.0, 0.0, 2.112], [-2.085, 3.612, 2.112], [-4.17, 7.223, 2.112], [-6.256, -3.612, 4.666], [-8.341, 0.0, 4.666], [-4.17, 0.0, 4.666], [-6.256, 3.612, 4.666], [0.0, 0.0, 4.666], [-2.085, 3.612, 4.666], [-4.17, 7.223, 4.666], [-8.341, -4.816, 5.5], [-2.085, 6.019, 5.5], [-6.256, -1.204, 5.5], [-8.341, 2.408, 5.5], [-2.085, -1.204, 5.5], [-4.17, 2.408, 5.5], [-6.256, 6.019, 5.5], [-2.232, 3.5, 7.727], [-8.696, 2.413, 8.042], [-6.24, -1.27, 8.056], [-2.066, -1.226, 8.048], [-6.103, 5.99, 8.078], [-4.457, 2.402, 8.119], [-1.944, 5.99, 8.158], [-8.292, -4.751, 8.141], [-6.8, 3.733, 8.857], [-8.118, 0.193, 8.97], [-4.118, -0.162, 8.91], [-5.994, -3.629, 8.934], [-4.042, 7.246, 9.136], [-0.298, 0.092, 9.321], [-8.964, -2.87, 10.495], [-4.251, 2.945, 10.841], [-1.788, 1.962, 10.972], [-4.644, 0.34, 11.349], [-7.699, -0.644, 11.414], [-3.027, 5.292, 11.376], [-5.02, 8.011, 11.36], [-6.79, 3.313, 11.442], [-6.567, -4.073, 11.472], [-1.973, 9.812, 11.603], [-5.129, -1.999, 12.634], [-1.455, 7.295, 12.852], [-8.352, -5.608, 12.949], [-3.158, 1.274, 12.948], [-7.921, -2.552, 13.085], [-4.318, 6.536, 13.053], [-8.551, 2.986, 13.128], [-6.798, 5.31, 13.293], [-6.33, 1.227, 13.345], [-1.853, -1.322, 13.491], [-2.463, 4.072, 13.792], [-4.09, -0.33, 14.987], [-5.654, 7.713, 15.048], [-8.758, -1.303, 15.221], [-8.197, -3.944, 15.292], [-1.856, 1.344, 15.239], [-9.077, 1.484, 15.255], [-7.01, 3.274, 15.294], [-4.386, 2.351, 15.194], [-4.854, 5.078, 15.294], [-2.979, 6.981, 15.295], [-6.183, -2.14, 15.228], [-9.6, 4.089, 15.336], [-7.639, 6.017, 16.615], [-3.361, 9.59, 16.776], [-6.574, 0.516, 16.673], [-2.357, 4.191, 16.978], [-9.668, -0.042, 17.334], [-5.375, 3.522, 17.334], [-8.648, -5.474, 17.347], [-4.423, -1.799, 17.191], [-8.563, 2.988, 17.835], [-4.529, 6.622, 17.782], [-7.564, -2.441, 17.835], [-3.443, 1.116, 17.738], [-8.091, 0.271, 19.394], [-3.959, 3.885, 19.525], [-7.046, -5.144, 19.389], [-2.874, -1.532, 19.34], [-2.374, 8.396, 19.415], [-6.531, 4.78, 19.392], [-1.328, 2.967, 19.455], [-5.518, -0.625, 19.338], [-1.845, 5.688, 19.454], [-6.013, 2.082, 19.434], [-0.804, 0.249, 19.434], [-4.991, -3.361, 19.314], [-8.571, 2.99, 21.026], [-4.458, 6.511, 21.021], [-7.607, -2.448, 21.067], [-3.444, 1.24, 20.997], [-2.347, 4.174, 21.583], [-6.531, 0.57, 21.506], [-3.428, 9.569, 21.508], [-7.559, 5.984, 21.497], [-9.673, 0.018, 21.97], [-5.523, 3.568, 22.332], [-8.615, -5.504, 21.963], [-4.431, -1.836, 21.79]]}, "structure_relaxed_in_r2scan": {"lattice_angstrom": [[-2.085, 10.835, 0.0], [-8.341, -7.223, 0.0], [-3.902, 1.103, 39.848]], "species": ["Rh", "Rh", "Rh", "Rh", "Rh", "Rh", "Rh", "Rh", "Rh", "Rh", "Rh", "Rh", "Y", "Y", "Y", "Y", "Rh", "Rh", "Rh", "Y", "Y", "Rh", "Y", "S", "S", "S", "S", "S", "S", "S", "Cd", "Cd", "Y", "Cd", "Cd", "Cd", "Cd", "S", "S", "S", "S", "S", "S", "S", "Cd", "Cd", "Cd", "Cd", "Cd", "Cd", "Cd", "S", "S", "S", "S", "S", "S", "S", "Cd", "Cd", "Cd", "Cd", "Cd", "Cd", "Cd", "S", "S", "S", "S", "S", "S", "S", "Cd", "Cd", "Cd", "Cd", "Cd", "Cd", "Cd", "S", "S", "S", "S", "S", "S", "S", "Cd", "Cd", "Cd", "Cd", "Cd", "Cd", "Cd", "S", "S", "S", "S", "S", "S", "S", "Cd", "Cd", "Cd", "Cd", "Cd", "Cd", "Cd", "Cd", "S", "S", "S", "S", "S", "S", "S", "Cd", "Cd", "Cd", "Cd", "Cd", "Cd", "Y", "Y", "S", "S", "S", "S", "S", "S", "S", "S", "Y", "Y", "Y", "Rh", "Rh", "Rh", "Rh", "Y", "Y", "Y", "Y", "Rh", "Rh", "Rh", "Rh", "Rh", "Rh", "Rh", "Rh", "Rh", "Rh", "Rh", "Rh", "Y", "Y", "Y", "Y", "Rh", "Rh", "Rh", "Rh", "Y", "Y", "Y", "Y", "Rh", "Rh", "Rh", "Rh", "Rh", "Rh", "Rh", "Rh", "Rh", "Rh", "Rh", "Rh", "Y", "Y", "Y", "Y", "Rh", "Rh", "Rh", "Rh", "Y", "Y", "Y", "Y"], "cartesian_positions_angstrom": [[-4.317, 3.325, -16.284], [-0.998, -0.263, -16.299], [-8.891, 2.458, -16.296], [-7.765, -2.874, -16.226], [-3.82, 0.63, -16.266], [-5.177, -3.839, -16.237], [-4.695, 6.076, -16.276], [-7.238, -5.708, -16.222], [-8.378, -0.25, -16.285], [-2.048, 5.152, -16.265], [-3.098, -2.064, -16.282], [-6.356, 1.54, -16.178], [-2.602, 7.846, -14.901], [-5.619, -1.438, -14.663], [-6.849, 4.581, -14.668], [-0.259, 2.728, -14.028], [-9.929, 3.539, -14.056], [-5.578, 7.325, -14.06], [-4.861, 1.858, -14.029], [-3.436, 4.61, -13.937], [-2.446, -0.228, -13.955], [-8.903, -1.595, -14.07], [-7.742, 1.279, -13.73], [-2.75, 2.217, -12.85], [-1.992, 8.801, -12.46], [-7.081, -1.359, -12.456], [-8.193, 4.18, -12.45], [-3.757, -1.882, -12.232], [-5.37, 5.636, -12.304], [-8.129, -4.283, -11.401], [-5.081, 0.398, -11.607], [-5.919, 3.054, -11.598], [-5.581, -3.826, -11.558], [-3.827, 7.385, -11.255], [-2.117, 4.006, -11.021], [-9.408, -0.756, -11.41], [-8.508, -6.799, -11.336], [-4.256, 0.049, -9.082], [-6.268, 3.577, -9.021], [-8.357, -0.026, -9.048], [-4.12, 7.294, -8.766], [-2.119, 3.57, -8.559], [-6.037, -3.596, -8.862], [-0.044, 0.003, -8.853], [-2.211, -1.092, -8.055], [-6.263, -1.163, -8.077], [-8.2, -4.777, -8.093], [-8.35, 2.361, -8.106], [-4.287, 2.345, -8.027], [-6.13, 5.915, -8.025], [-2.019, 6.059, -8.003], [-8.341, -4.816, -5.5], [-2.085, 6.019, -5.5], [-6.256, -1.204, -5.5], [-8.341, 2.408, -5.5], [-2.085, -1.204, -5.5], [-4.17, 2.408, -5.5], [-6.256, 6.019, -5.5], [-6.256, -3.612, -4.666], [-8.341, 0.0, -4.666], [-4.17, 0.0, -4.666], [-6.256, 3.612, -4.666], [0.0, 0.0, -4.666], [-2.085, 3.612, -4.666], [-4.17, 7.223, -4.666], [-6.256, -3.612, -2.112], [-8.341, 0.0, -2.112], [-4.17, 0.0, -2.112], [-6.256, 3.612, -2.112], [0.0, 0.0, -2.112], [-2.085, 3.612, -2.112], [-4.17, 7.223, -2.112], [-8.341, -4.816, -1.277], [-2.085, 6.019, -1.277], [-6.256, -1.204, -1.277], [-8.341, 2.408, -1.277], [-2.085, -1.204, -1.277], [-4.17, 2.408, -1.277], [-6.256, 6.019, -1.277], [-8.341, -4.816, 1.277], [-2.085, 6.019, 1.277], [-6.256, -1.204, 1.277], [-8.341, 2.408, 1.277], [-2.085, -1.204, 1.277], [-4.17, 2.408, 1.277], [-6.256, 6.019, 1.277], [-6.256, -3.612, 2.112], [-8.341, 0.0, 2.112], [-4.17, 0.0, 2.112], [-6.256, 3.612, 2.112], [0.0, 0.0, 2.112], [-2.085, 3.612, 2.112], [-4.17, 7.223, 2.112], [-6.256, -3.612, 4.666], [-8.341, 0.0, 4.666], [-4.17, 0.0, 4.666], [-6.256, 3.612, 4.666], [0.0, 0.0, 4.666], [-2.085, 3.612, 4.666], [-4.17, 7.223, 4.666], [-8.341, -4.816, 5.5], [-2.085, 6.019, 5.5], [-6.256, -1.204, 5.5], [-8.341, 2.408, 5.5], [-2.085, -1.204, 5.5], [-4.17, 2.408, 5.5], [-6.256, 6.019, 5.5], [-2.219, 3.481, 7.748], [-8.699, 2.422, 8.031], [-6.275, -1.305, 8.046], [-2.09, -1.25, 8.047], [-6.091, 5.967, 8.056], [-4.463, 2.365, 8.125], [-1.952, 5.992, 8.146], [-8.266, -4.784, 8.123], [-6.748, 3.683, 8.841], [-8.165, 0.178, 8.964], [-4.163, -0.197, 8.92], [-5.997, -3.678, 8.95], [-4.056, 7.211, 9.148], [-0.314, 0.073, 9.323], [-8.961, -2.876, 10.546], [-4.22, 2.901, 10.838], [-1.76, 1.922, 10.955], [-4.613, 0.306, 11.381], [-7.715, -0.63, 11.408], [-3.058, 5.282, 11.378], [-5.088, 7.955, 11.365], [-6.781, 3.311, 11.416], [-6.56, -4.081, 11.508], [-1.984, 9.783, 11.627], [-5.159, -2.013, 12.667], [-1.472, 7.284, 12.882], [-8.352, -5.62, 12.972], [-3.13, 1.307, 12.967], [-7.956, -2.546, 13.11], [-4.31, 6.532, 13.073], [-8.525, 2.981, 13.146], [-6.744, 5.28, 13.253], [-6.346, 1.243, 13.316], [-1.901, -1.331, 13.446], [-2.497, 4.08, 13.805], [-4.072, -0.307, 15.044], [-5.647, 7.766, 15.078], [-8.764, -1.27, 15.252], [-8.211, -3.932, 15.314], [-1.848, 1.406, 15.276], [-9.081, 1.499, 15.274], [-6.972, 3.286, 15.306], [-4.403, 2.367, 15.243], [-4.852, 5.09, 15.343], [-2.972, 7.038, 15.323], [-6.202, -2.09, 15.26], [-9.574, 4.137, 15.352], [-7.606, 6.028, 16.6], [-3.373, 9.617, 16.749], [-6.564, 0.553, 16.676], [-2.355, 4.186, 17.002], [-9.67, -0.039, 17.348], [-5.387, 3.549, 17.377], [-8.641, -5.469, 17.377], [-4.422, -1.795, 17.216], [-8.559, 3.006, 17.816], [-4.506, 6.65, 17.788], [-7.548, -2.42, 17.815], [-3.431, 1.125, 17.763], [-8.085, 0.302, 19.392], [-3.965, 3.885, 19.537], [-7.03, -5.147, 19.397], [-2.858, -1.52, 19.329], [-2.357, 8.407, 19.426], [-6.537, 4.774, 19.398], [-1.31, 2.972, 19.469], [-5.516, -0.61, 19.355], [-1.832, 5.695, 19.453], [-6.022, 2.097, 19.45], [-0.775, 0.253, 19.448], [-4.982, -3.358, 19.326], [-8.576, 2.989, 21.031], [-4.464, 6.487, 21.037], [-7.607, -2.447, 21.047], [-3.435, 1.245, 21.028], [-2.362, 4.175, 21.563], [-6.539, 0.569, 21.502], [-3.434, 9.567, 21.498], [-7.55, 6.005, 21.487], [-9.679, 0.003, 21.97], [-5.514, 3.553, 22.371], [-8.607, -5.486, 21.978], [-4.437, -1.848, 21.788]]}}], "notes_on_the_results": {"notes": ["in cell 1 the two interfaces together are rich in the semiconductor's anions, as the search could choose among a face's endings and add atoms; a real contact with fewer to draw on could have another barrier", "at electron barriers under 0.18 eV the Fermi level is inside r²SCAN's own conduction band, whose electrons may hold the barrier up", "a negative interface energy may mean that the two crystals gain by reacting, or may come from where a free chemical potential was put in its range. The barrier is that of the arrangements found, and another search could give a different one", "the search could add or remove atoms at the chemical potentials given, as if from a reservoir, and the interface energy includes what that gained; had the two crystals been their only source, with pure elements left over, the same cells would give 0.43 J/m², or less if those elements reacted in turn", "the calculated gap is 0.2 to 0.4 eV narrower than the measured one"]}, "run_times": ["structure search with the learned potential PET-MAD (190 atoms): 1,248 s on 16 vCPUs (AMD EPYC).", "r²SCAN relaxation in our DFT code (190 atoms): 571 s on 16 vCPUs (AMD EPYC).", "r²SCAN single point in our DFT code (190 atoms): 803 s on 60 vCPUs (AMD EPYC)."]}